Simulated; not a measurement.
{"formula": "Rb3NaPa2Te6", "space_group": "C2/m", "property": "altermagnetism and spin splitting", "method": {"name": "r²SCAN+rVV10", "program": "dft", "known_error": "Its classing of a given order agreed with a second analysis for all 137 antiferromagnets in our tests, so it is as sure as the calculated order and structure."}, "notes": ["The values leave out spin–orbit coupling.", "The remaining notes are on the crystal's structure and ground state.", "Few compounds of Pa have been made, so a missing competing phase is likelier than usual.", "A partly filled 5f shell has several states in r²SCAN, and a calculation can end in one that is up to 0.1 eV per atom above the lowest, with another gap and another ranking of the magnetic orders.", "The moments on protactinium are the spins alone, without the orbital moment, which opposes the spin and is usually as large or larger. The real moments on protactinium, and their order, may be quite different, or they may vanish.", "With moments on an open 5f shell, the gap in r²SCAN+rVV10 was typically one to two thirds of HSE06's in our tests, both without spin–orbit coupling, which may narrow them.", "With spin–orbit coupling a gap in r²SCAN+rVV10 is usually too narrow, so it needn't be nearer the real one than the gap without.", "r²SCAN+rVV10 can choose the wrong magnetic order, or give one to a crystal that really has none."], "structure": {"cell": {"a": 7.978, "b": 13.813, "c": 8.782, "beta": 107.51}, "sites": [["Rb", "2a", 0, 0, 0], ["Rb", "4g", 0, 0.3415, 0], ["Na", "2d", 0, 0.5, 0.5], ["Pa", "4h", 0, 0.1676, 0.5], ["Te", "4i", 0.2173, 0, 0.7013], ["Te", "8j", 0.2445, 0.3243, 0.706]], "relaxed_in": "r²SCAN+rVV10", "starting_structure": "a calculated one from the Alexandria database"}, "values": {"is_altermagnet": false, "largest_spin_moment_within_a_sphere_μB": 1.07}, "ground_state": {"method": "r²SCAN+rVV10", "program": "dft", "energy_above_hull_meV_per_atom": 0, "magnetic_order": "antiferromagnetic"}, "notes_on_the_results": {"notes": ["In the calculated order, spins are opposed in all of the Pa–Pa pairs at 4.59 Å and in all at 4.63 Å. The real crystal's pattern can be another.", "It isn't an altermagnet, since an inversion takes one spin's atoms to the other's, which makes the two spins' bands the same at every k-point. None of the orders that were searched is one."]}}